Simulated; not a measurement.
{"fragment": "ScCl3", "formula": "ScCl3", "covered_by": "H*, 12 in the cell, or 10.3 a nm²", "face": "Al₃Sc(111)", "about": "Part of a network of reactions for the thermal atomic layer deposition of Al3Sc on itself. The slab was cut from the crystal at rev-vdW-DF2's lattice (a = 4.094 Å), and is 7.3 Å thick, with its lowest 50% of atoms held and Al and Sc outermost. In rev-vdW-DF2 it had the lowest surface energy of 9 endings of 5 low-index faces that aren't polar, each in its smallest cell, at chemical potentials midway between those of the film's equilibria with its two neighbouring solids. In rev-vdW-DF2's tests of this slab with Cl, CO and an adatom, a finer k-mesh than the energies' moved an energy of adsorption by up to 0.03 eV (2.3%), a wider cell (where the site was the same) by 0.04 eV (2.8%), and more held layers by 0.11 eV (7.6%), where the percentages are of those energies' mean size.", "method": "Plane-wave PAW DFT in our DFT code. rev-vdW-DF2 made the structures and vibrations, from starts that learned potentials proposed, and r²SCAN+rVV10, optB88-vdW and RPBE are single points on those structures. optB88-vdW is close kin to rev-vdW-DF2, so their agreement shows little. RPBE has no dispersion, so it binds large fragments too weakly, to the slab and to each other. A star marks what is adsorbed. Energies are electronic, with no zero-point energy unless they say so. PET-MAD ran with D3 dispersion. The slab is Al48Sc16, with its lowest 32 atoms held, in a cell of 1.16 nm² by 27.5 Å, with a dipole correction. Its k-mesh is 2×2 shifted for structures and 3×3 shifted for energies, which are extrapolated from a Gaussian smearing of 0.2 eV. Each energy had a search for lower electronic states. rev-vdW-DF2's also tested for a magnet, and the other methods have spin only where it found one. In a bond or a structure the slab's atoms are marked (s) and the layer's (l), and z is from the slab's highest atom under the layer alone. Atoms count as bonded within 1.22 times the sum of their covalent radii plus 0.1 Å, and hollows of different stacking aren't told apart. Wavenumbers are with the slab held still, so by the reduced mass the stretch of a bond to one of its atoms is too low, by up to about half where that atom is much the lighter. The layer is held still too, so the stretch of a heavy atom's bond to one of its light atoms can be several times too low. The layer's copies are spectators, and whatever the equation names is added to them. Every structure has that same count, which stay whole on the slab but are arranged anew, and its energy is taken against the layer alone, as its own search arranged it, which needn't be the lowest way. What is added can squeeze the spectators into the rest of a small cell, which can cost more than on a wide face at this coverage. Only a metal atom that is added, bare or in a complex, may bond to spectators, and not if one of its ligands is their like. Any other bond to one counts as another species, and so as another step. Whether such a layer would form, or last at a process's temperature, isn't tested here.", "the_layer_alone_in_rev-vdW-DF2": {"copies_by_their_bonds": {"H to 2 Al and 1 Sc": 12}}, "known_errors": ["Against 9 binding energies of H, O and small molecules on Ru, Rh and Ir, derived from measurements, the mean absolute error was 0.33 eV (29% of the mean size) in rev-vdW-DF2, 0.49 (43%) in r²SCAN+rVV10, 0.33 (29%) in optB88-vdW and 0.29 (25%) in RPBE. In rev-vdW-DF2, all of them were too strong. RPBE's error is mostly that of NH₃ and two alkanes, which it binds too weakly or not at all. In rev-vdW-DF2, 7 differences between them of over 0.2 eV (0.61 on average) were 25% off, and 100% had the right sign. So rev-vdW-DF2 missed our pass mark (0.2 eV and 25%, with differences under 50% off and 85% right in sign). Trends between faces are barely tested. No measured case had a halogen, a precursor or a large ligand, or was on Mo or a compound.", "In all 26 whole reactions that were checked against tabulated enthalpies (of metal halides, carbonyls and RuO₄), all four methods put the way from the gaseous precursor to the film too far uphill, by a mean 1.6 to 1.9 eV a molecule (47% to 57% of the mean size). Their spread doesn't show this error, and how it's shared among the steps is unknown.", "That check is of clean faces. Among spectators only two values were checked, water's binding among O on Ru and CO's barrier to burning among O on Rh (with 0.44 of a layer, against the measured 0.5), and the mean absolute error was 0.18 eV (20% of the mean size) in rev-vdW-DF2, 0.33 (37%) in r²SCAN+rVV10, 0.18 (21%) in optB88-vdW and 0.27 (30%) in RPBE. These are too few for a pass.", "A lower arrangement may exist. A fragment that is no step's reactant has seldom had such a start.", "Of 161 random states and tops on covered faces, a search twice as long from another seed found one lower by over 0.1 eV for 29 (18%), by 1.12 eV at most, and only a higher one for 25. It found one for 1 of the 2 that had none.", "In 14 random cases with no spin in the narrower cells, VASP's r²SCAN+rVV10 gave the saddles' heights over their two ends within 0.008 eV of this program's on average (1.0% of their mean size), and 0.04 eV at worst."], "search": "The learned potential PET-MAD relaxed 56 starts, and then 32 changes to the lowest. The starts brought the free molecule down onto the layer or into a hole in it, or took its poses from the clean face, so a lower form may lie behind a barrier. Another learned potential relaxed the lowest again. DFT relaxed 6 of the proposed structures.", "reaction": "ScCl3(g) → ScCl3*", "its_energy_eV": {"covered": {"rev-vdW-DF2": -2.43, "r²SCAN+rVV10": -2.51, "optB88-vdW": -2.65, "RPBE": -1.24, "range": "1.41 eV, 64% of their mean size (0.22 eV without RPBE)", "signs": "agree"}, "clean": {"rev-vdW-DF2": -2.97, "r²SCAN+rVV10": -3.12, "optB88-vdW": -3.06, "RPBE": -1.82}}, "rise_from_the_clean_face_eV": {"rev-vdW-DF2": 0.55, "r²SCAN+rVV10": 0.61, "optB88-vdW": 0.41, "RPBE": 0.57, "range": "0.20 eV, 37% of their mean size (0.20 eV without RPBE)", "signs": "agree"}, "entrance": "PET-MAD pressed the molecule through the layer onto the slab and lifted it off in several ways, and DFT relaxed only the highest point of the lowest one or two, with the height of its centre held and springs that keep its bonds from stretching far, which can raise it. A point whose layer then moved by over 0.8 Å is passed over, so the easiest way in may be lower. It lay 4.3 Å from the slab, and at -0.51 eV against the free molecule in rev-vdW-DF2. So no clear barrier over the gas was seen, but the potential may hide one further in. In rev-vdW-DF2 it takes 0.6 eV/Å to hold it there, so it's on a steep slope, and the top lies elsewhere.", "in_rev-vdW-DF2": {"bonded": "Sc to 3 Al and 3 Sc; Cl to 1 Sc (×3)", "bonded_on_the_clean_face": "Sc to 3 Al; Cl to 1 Sc (×3)", "bonds_to_the_slab_Å": {"Sc1–Al(s)": [2.9, 2.91, 2.91], "Sc1–Sc(s)": [3.71, 3.71, 3.71], "Cl2–Sc(s)": [2.67], "Cl3–Sc(s)": [2.68], "Cl4–Sc(s)": [2.68]}, "own_bonds_Å": {"Sc1–Cl2": 2.43, "Sc1–Cl3": 2.43, "Sc1–Cl4": 2.43}, "bader_charge_e": "not given, as its basins were doubtful", "work_function_eV": {"the_layer_alone": 4.08, "with_it": 4.84}, "wavenumbers_cm-1": "84 85 87 105 106 150 152 153 188 287 319 321", "to_the_nearest_spectators_Å": ["Cl3–H(l) 2.69", "Cl4–H(l) 2.70", "Cl3–H(l) 2.70"], "structure_Å": "Sc1 0.00 0.00 2.22; Cl2 -2.01 1.16 2.94; Cl3 2.01 1.16 2.94; Cl4 0.00 -2.32 2.94; Sc(s) 2.81 1.62 0.42; Sc(s) 0.00 -3.24 0.42; Sc(s) -2.81 1.62 0.43; Al(s) -0.01 1.63 -0.19; Al(s) 1.40 -0.81 -0.19; Al(s) -1.41 -0.81 -0.19; H(l) 3.79 0.07 1.24; H(l) -1.85 -3.29 1.23; H(l) 1.92 3.24 1.23"}, "run_times": ["a search for a fragment's layers with the learned potential PET-MAD (91 atoms): 872 s on 16 vCPUs (AMD EPYC).", "anneals by molecular dynamics, and relaxations with a learned potential, and not DFT (76 atoms): 127 s on one shared H100.", "relaxations with a learned potential, and not DFT, 2 runs (76 to 80 atoms): 1 to 2 s each on one shared H100.", "rev-vdW-DF2 relaxation of a slab in our DFT code, 11 runs (76 to 80 atoms): 28 to 1,173 s each on 16 vCPUs (AMD EPYC, Intel Xeon).", "rev-vdW-DF2 single point on a slab in our DFT code, with a search for lower electronic states, 5 runs (76 to 80 atoms): 18 to 280 s each on 16 vCPUs (AMD EPYC, Intel Xeon).", "a search for a fragment's poses with the learned potential PET-MAD (68 atoms): 501 s on 16 vCPUs (AMD EPYC).", "a search for a fragment's poses among spectators with the learned potential PET-MAD (80 atoms): 449 s on 16 vCPUs (Intel Xeon).", "r²SCAN+rVV10 single point on a slab in our DFT code, with a search for lower electronic states, 3 runs (76 to 80 atoms): 124 to 177 s each on 16 vCPUs (AMD EPYC, Intel Xeon).", "optB88-vdW single point on a slab in our DFT code, with a search for lower electronic states, 3 runs (76 to 80 atoms): 62 to 125 s each on 16 vCPUs (Intel Xeon).", "RPBE single point on a slab in our DFT code, with a search for lower electronic states, 3 runs (76 to 80 atoms): 23 to 108 s each on 16 vCPUs (AMD EPYC, Intel Xeon).", "rev-vdW-DF2 force constants of an adsorbate by finite differences in our DFT code (80 atoms): 314 s on 16 vCPUs (Intel Xeon).", "rev-vdW-DF2 relaxation with a molecule's height held in our DFT code, with the learned potential PET-MAD choosing the steps, 2 runs (80 atoms): 124 to 233 s each on 16 vCPUs (AMD EPYC, Intel Xeon)."]}